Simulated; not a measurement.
{"formula": "Ag2TeO3", "space_group": "P2_1/c", "property": "point defect", "of": {"defect": "O vacancy", "site_is_one_of": [["O", "4e", 0.1409, 0.611, 0.6277], ["O", "4e", 0.2424, 0.531, 0.1799], ["O", "4e", 0.2753, 0.2377, 0.6997]]}, "method": {"name": "HSE06 supercell at one k-point, with the atoms held where r²SCAN left them after a search in PBEsol, and corrected for its size", "program": "VASP 6.6.1, with our DFT code for the band gap and the permittivities, and pydefect 0.10.1 for the correction", "known_error": "Seven anion vacancies' levels were 0.5 eV from measured ones on average."}, "notes": ["Charges from +2 to 0 were calculated, in a supercell of 96 atoms whose images lie 11.8 Å apart. There, at one mean-value k-point, away from Γ, VASP relaxed nine defect structures with PBEsol, and then, with r²SCAN, the best at each charge that the defect held. A relaxation stops, often at its first step in the second functional, once it is predicted to gain under 4 meV more in the first or 8 meV in the second, and that gain is counted. One that runs out of steps may have up to 50 meV left. The size correction (after Kumagai and Oba) uses a static permittivity of 10.0 to 13.6 by axis.", "The remaining notes are on the crystal's structure and ground state.", "r²SCAN puts Cu's and Ag's filled d levels too high, so such a compound's gap is typically 0.8 to 1.5 eV too narrow, and can close."], "caution": "Some of these results are doubtful; see the notes after them.", "values": {"host_band_gap_eV": 3.12, "stable_charges": [2, 1, 0], "further_charges_may_be_stable": true, "transition_levels": [{"charges": "+2/+1", "above_valence_band_eV": 0.5, "below_conduction_band_eV": 2.61}, {"charges": "+1/0", "above_valence_band_eV": 0.92, "below_conduction_band_eV": 2.2}]}, "structure": {"cell": {"a": 4.912, "b": 10.467, "c": 7.149, "beta": 93.43}, "sites": [["Ag", "4e", 0.2635, 0.0737, 0.3861], ["Ag", "4e", 0.2625, 0.7521, 0.8867], ["Te", "4e", 0.2427, 0.0978, 0.8642], ["O", "4e", 0.1409, 0.611, 0.6277], ["O", "4e", 0.2424, 0.531, 0.1799], ["O", "4e", 0.2753, 0.2377, 0.6997]], "relaxed_in": "r²SCAN", "starting_structure": "a measured one from the Crystallography Open Database"}, "ground_state": {"method": "r²SCAN", "program": "our DFT code", "energy_above_hull_meV_per_atom": 32, "magnetic_order": "none"}, "notes_on_the_results": {"notes": ["From another starting structure this defect rearranged the whole cell, so a lower form exists, its energies are upper limits, and its levels may be wrong.", "VASP then ran HSE06 on three of the defect's structures and on the perfect cell, with the atoms held. Those are the states that were stable in r²SCAN or might become so, and the hybrid hasn't tested any other charge. The valence-band top is the perfect cell's highest level, moved by r²SCAN's step from its k-point to the true top, and the gap of 3.1 eV is HSE06's by our DFT code. These values leave out spin–orbit coupling, which narrows the ground state's gap by 0.03 eV.", "As the Fermi level rises through the gap, the defect's charge goes from +2 to +1, then 0. (+2/+1) lies 0.50 eV above the valence-band top and 2.61 eV below the conduction-band bottom. (+1/0) lies 0.92 eV above the valence-band top and 2.20 eV below the conduction-band bottom. No negative state was found to be stable in the gap.", "Counting from the valence-band top, the study from r²SCAN's energies, in the same gap, has (+2/+1) at 0.79 eV; (+1/0) at 1.11 eV.", "At a charge of +2, its nearest Te (at first 1.89 Å away) moves about 0.15 Å inwards. At a charge of +1, with one unpaired electron and 64% of the atoms' spin on one Te and two O, its nearest Te (at first 1.89 Å away) moves about 0.25 Å inwards. At a charge of 0, its nearest Te (at first 1.89 Å away) moves about 0.25 Å inwards.", "At a charge of +2, HSE06 leaves a force of 0.7 eV/Å, net of any in the perfect cell, on an atom, so that state might gain up to some tenths of an eV by relaxing.", "It didn't settle on every site, so a lower one may have been missed. No run was made at a negative charge, since the search stops where PBEsol shows no level of the defect's own for more electrons, so such a state isn't ruled out.", "HSE06 often makes so wide a gap too narrow, by a few tenths of an eV or, in the widest, by over 2 eV, so levels may lie further from one edge or both than is given, and one just inside the true gap may be missed."]}, "run_times": {"this_property": ["Our DFT code, r²SCAN single point (24 atoms, 36 k-points): 12 s on 4 vCPUs (AMD EPYC 9R45).", "Our DFT code, HSE06 single point with band energies (24 atoms, 45 k-points, bands at 1 k-point): 5.6 min on 16 vCPUs (AMD EPYC).", "Our DFT code, r²SCAN single point with band energies (24 atoms, 72 k-points, bands at 4 k-points): 14 s on 16 vCPUs (AMD EPYC).", "Our DFT code, r²SCAN DFPT Γ-point phonons, permittivity and Born charges with their ground state (24 atoms, 48 k-points, further k-points of its own for the field's response): 2.0 min on 16 vCPUs (Intel Xeon).", "pydefect, finite-size charge corrections, 10 runs: 2 s each on 4 vCPUs (AMD EPYC), summing to 20 s.", "Its runs, timed or not, include those on the perfect crystal, and the semilocal search for the defect's structures."]}}